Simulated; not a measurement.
{"formula": "Y6PdBr10", "space_group": "P-1", "property": "electric field gradients and quadrupole couplings", "method": {"name": "r²SCAN+rVV10", "program": "dft", "known_error": "In our tests on 74 crystals, 83 quadrupole couplings of various elements lay typically 10% from the measured ones, and within 25% four times in five, though small ones can be far off."}, "notes": ["The gradients are for atoms at rest. Vzz is the tensor's principal value of largest size. A coupling is the size of eQVzz/h, for the isotope's tabulated quadrupole moment Q (Stone, IAEA, INDC(NDS)-0833, 2021). A site's number counts its element's sites in the structure's order."], "caution": "Some of these results are doubtful; see the notes after them.", "values": {"sites": {"Y1": {"Vzz_1e21_V_per_m2": -8.22, "asymmetry": 0.18}, "Y2": {"Vzz_1e21_V_per_m2": -9.15, "asymmetry": 0.27}, "Y3": {"Vzz_1e21_V_per_m2": -9.26, "asymmetry": 0.48}, "Pd": {"Vzz_1e21_V_per_m2": null}, "Br1": {"Vzz_1e21_V_per_m2": -11.7, "asymmetry": 0.83, "Vzz_axis": "at 89° to its shortest bond (to Y)", "isotope": "79Br", "quadrupole_coupling_size_MHz": 87.3, "highest_NQR_line_MHz": 48.4}, "Br2": {"Vzz_1e21_V_per_m2": 2.84, "asymmetry": 0.85, "Vzz_axis": "at 69° to its shortest bond (to Y)", "isotope": "79Br", "quadrupole_coupling_size_MHz": 21.2, "highest_NQR_line_MHz": 11.8}, "Br3": {"Vzz_1e21_V_per_m2": -11.5, "asymmetry": 0.81, "Vzz_axis": "at 86° to its shortest bond (to Y)", "isotope": "79Br", "quadrupole_coupling_size_MHz": 86.1, "highest_NQR_line_MHz": 47.5}, "Br4": {"Vzz_1e21_V_per_m2": -6.14, "asymmetry": 0.21, "Vzz_axis": "at 89° to its shortest bond (to Y)", "isotope": "79Br", "quadrupole_coupling_size_MHz": 45.8, "highest_NQR_line_MHz": 23.1}, "Br5": {"Vzz_1e21_V_per_m2": 5.07, "asymmetry": 0.35, "Vzz_axis": "towards a neighbouring Y", "isotope": "79Br", "quadrupole_coupling_size_MHz": 37.9, "highest_NQR_line_MHz": 19.3}}}, "structure": {"cell": {"a": 7.213, "b": 9.058, "c": 9.062, "alpha": 108.76, "beta": 97.17, "gamma": 106.13}, "sites": [["Y", "2i", 0.0227, 0.6912, 0.9009], ["Y", "2i", 0.1254, 0.0423, 0.7455], ["Y", "2i", 0.3742, 0.1437, 0.1847], ["Pd", "1a", 0, 0, 0], ["Br", "2i", 0.0898, 0.371, 0.8206], ["Br", "2i", 0.2016, 0.7288, 0.637], ["Br", "2i", 0.2673, 0.084, 0.4645], ["Br", "2i", 0.373, 0.4702, 0.2781], ["Br", "2i", 0.4479, 0.8182, 0.0881]], "relaxed_in": "r²SCAN+rVV10", "starting_structure": "a calculated one from the Materials Project"}, "ground_state": {"method": "r²SCAN+rVV10", "program": "dft", "energy_above_hull_meV_per_atom": 14, "magnetic_order": "none"}, "notes_on_the_results": {"notes": ["In 10²¹ V/m², Vzz comes out as −2.03 (asymmetry 0.81) at Pd. That isn't given as a value, since it's what is left of large parts that cancel, on which our codes have disagreed.", "By Löwdin's projections, Br1's p orbital along the axis of Vzz holds 1.88 electrons, and the two across it 1.78 each on average; Br3's p orbital along the axis of Vzz holds 1.88 electrons, and the two across it 1.77 each on average; Br4's p orbital along the axis of Vzz holds 1.85 electrons, and the two across it 1.78 each on average. These counts move charge from anions to cations, so they compare only between sites with like neighbours, and to about 0.03 electron. In our tests an imbalance of under 0.2 electron followed the gradient poorly.", "Where the asymmetry is near 1, Vzz's sign and axis say little.", "The remaining notes are on the crystal's structure and ground state.", "In r²SCAN+rVV10, a gap as narrow as this crystal's is often half the real one, or less."]}, "run_times": {"this_property": ["r²SCAN+rVV10 single point with electric field gradients (17 atoms, 80 k-points): 19 s on 16 vCPUs (Intel Xeon).", "r²SCAN+rVV10 single point (17 atoms, 80 k-points): 22 s on 16 vCPUs (AMD EPYC).", "Together these used 11 vCPU-minutes."]}}